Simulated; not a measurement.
{"material": "amorphous Ge₁₈Se₂₉Te₂₇S₂₆", "family": "selector and phase-change alloys", "design": {"base": "Se", "second": "Ge", "second_percent": 18, "third": "S", "third_percent": 26, "fourth": "Te", "fourth_percent": 27}, "nominal_atomic_percent": {"Ge": 18.0, "S": 26.0, "Se": 29.0, "Te": 27.0}, "method": "One cell of this glass, which learned potentials quenched from the melt and DFT then relaxed. One cell's values scatter about the glass's. The melts were cooled under a load, which was chosen to bring six trial glasses near their measured densities. So fast a quench leaves more disorder than a real glass has, and the composition may really crystallise or unmix. VASP then calculated the cells in r²SCAN+rVV10 at one k-point, without spin. A learned potential proposes how the ions follow a strain or a field, and directions in which it slides are pinned. That can leave one cell's modulus a fifth too high. The moduli are Voigt's averages, an upper bound. Neighbours are counted within 0.4 Å of the sum of their covalent radii but not across four-membered rings, and their means are over the atoms. The mean bond length averages each kind of bond's median. The formation energy is from the elements' crystals and molecules, with no correction. The electrons' responses are plain r²SCAN's. The spectrum is of independent electrons on a finer mesh, with the empty bands raised by HSE06's shift. Tauc's line is fitted where α is 100,000 to 400,000 per cm. The index is at 1550 nm, from that spectrum alone. The index leaves out the defects' absorption, below the Tauc gap or under 0.25 eV in r²SCAN. A nearly gapless cell's index can be a fifth from the others'.", "check_against_measurements": {"summary": "Against measurements on chalcogenide films and glasses, this method's mean error, and its root-mean-square error in a change, were: density 3% low and 4% (32 cases, and 1 with no value); Young's modulus 14% low and 20% (32 cases); index 7% high and 11% (18 cases); dielectric constant κ 4% high and 24% (8 cases, and 2 with no value); Tauc gap 22% low and 29% (27 cases). Over amorphous materials of all sorts, they were 1% high and 2% for 50 bond lengths, and 1% high and 13% for 53 coordination numbers. Between like materials the Tauc gap did no better than predicting no change. There were too few cases to judge dielectric constant κ. No formation energy or thermal conductivity was compared.", "properties": {"density": {"bar": "met", "least_change_taken_as_resolved": "10%"}, "Young's modulus": {"bar": "missed, with an error in a change of 20%, against a bar of 13% and 44% for predicting no change", "least_change_taken_as_resolved": "22%"}, "refractive index": {"bar": "missed, with an error in a change of 11%, against a bar of 3.5% and 22% for predicting no change", "least_change_taken_as_resolved": "13%"}, "mean bond length": {"bar": "missed, with an error in a change of 2.7% among films, against a bar of 2% and 22% for predicting no change", "least_change_taken_as_resolved": "4%"}, "mean coordination number": {"bar": "missed, with an error in a change of 13% (15% among films), against a bar of 10% and 69% for predicting no change", "least_change_taken_as_resolved": "17%"}}, "failed": {"Tauc gap, between like materials": "an error in a change of 29%, against a bar of 9% and 24% for predicting no change"}}, "atoms_in_the_cell": {"Ge": 18, "S": 26, "Se": 29, "Te": 27}, "density_g_per_cm3": 4.203, "youngs_modulus_gpa": 14.658, "mean_coordination": 2.36, "mean_bond_length_angstrom": 2.408, "formation_energy_ev_per_atom": -0.089, "bulk_modulus_gpa": 11.896, "shear_modulus_gpa": 5.661, "failures": [], "structure_from_the_learned_potential": {"cubic_cell_side_angstrom": 14.559, "positions_angstrom": {"Ge": [[1.868, 9.396, 5.726], [12.854, 5.574, 4.435], [1.623, 0.552, 12.269], [6.68, 12.226, 11.794], [11.39, 5.698, 1.371], [4.1, 12.031, 6.06], [6.496, 6.757, 1.563], [8.123, 3.716, 1.101], [13.646, 8.388, 6.309], [5.891, 0.313, 6.117], [2.518, 11.555, 2.988], [7.717, 0.889, 10.959], [4.984, 0.345, 13.281], [5.893, 12.842, 3.198], [3.666, 6.568, 10.656], [4.607, 7.063, 13.908], [12.156, 8.75, 0.03], [5.331, 9.645, 11.816]], "S": [[12.502, 7.771, 4.508], [2.186, 8.167, 10.166], [12.759, 4.587, 6.439], [5.875, 11.407, 4.889], [13.612, 3.391, 10.925], [5.356, 2.323, 6.947], [12.179, 0.054, 2.404], [7.401, 10.226, 12.434], [1.103, 7.446, 6.545], [2.406, 2.653, 12.192], [4.276, 6.368, 1.43], [9.19, 11.098, 3.347], [10.808, 7.859, 1.578], [11.107, 4.712, 3.358], [4.755, 11.565, 10.831], [2.417, 12.81, 4.836], [12.422, 8.146, 8.169], [4.608, 13.622, 7.499], [3.016, 13.871, 13.497], [2.085, 2.069, 4.679], [6.565, 13.39, 13.692], [8.904, 1.47, 12.761], [14.357, 8.719, 0.591], [7.612, 5.222, 2.715], [3.515, 5.599, 12.658], [0.297, 5.035, 3.56]], "Se": [[2.694, 9.228, 3.52], [5.707, 7.764, 10.413], [8.147, 13.21, 10.236], [13.644, 5.485, 0.82], [14.136, 0.261, 13.386], [8.1, 12.632, 2.198], [3.478, 10.135, 7.308], [5.236, 0.46, 3.829], [6.255, 3.633, 14.155], [13.98, 14.139, 5.473], [10.612, 4.435, 10.777], [4.346, 12.067, 1.558], [12.097, 7.181, 12.77], [5.362, 1.28, 11.145], [14.379, 10.59, 5.849], [0.25, 7.62, 11.133], [5.009, 1.886, 0.53], [8.305, 2.113, 9.039], [6.99, 6.904, 13.803], [0.455, 12.235, 2.021], [6.189, 7.919, 4.685], [12.589, 1.614, 8.413], [8.636, 1.687, 2.177], [3.835, 9.252, 13.585], [1.768, 14.536, 9.986], [11.423, 11.018, 0.083], [10.929, 11.056, 6.72], [6.785, 8.839, 2.596], [9.896, 4.662, 14.363]], "Te": [[8.388, 8.257, 7.902], [11.365, 10.246, 10.458], [4.498, 6.659, 7.229], [0.439, 4.041, 12.643], [8.445, 10.904, 7.222], [1.496, 4.172, 5.575], [11.748, 0.538, 6.295], [9.28, 2.712, 5.885], [6.688, 3.673, 5.478], [1.129, 12.096, 10.195], [11.112, 2.162, 11.973], [3.862, 5.603, 4.762], [11.054, 1.653, 1.095], [11.119, 12.194, 4.369], [10.459, 5.111, 7.097], [13.537, 6.324, 9.339], [12.055, 14.287, 10.117], [13.381, 12.272, 8.695], [10.517, 11.995, 12.407], [8.553, 7.001, 5.468], [14.114, 2.465, 0.263], [0.643, 10.865, 14.477], [10.065, 7.986, 11.493], [14.422, 1.214, 3.564], [8.143, 4.325, 10.278], [4.046, 4.578, 9.04], [8.378, 14.297, 6.232]]}}, "structure_relaxed_by_dft": {"cubic_cell_side_angstrom": 14.6, "positions_angstrom": {"Ge": [[1.878, 9.414, 5.678], [12.856, 5.375, 4.616], [1.534, 0.659, 12.282], [6.684, 12.553, 11.697], [11.331, 5.524, 1.492], [4.14, 12.029, 6.004], [6.577, 6.851, 1.58], [8.038, 3.753, 0.923], [13.704, 8.34, 6.285], [5.629, 0.462, 6.056], [2.813, 11.333, 2.811], [7.547, 1.24, 10.778], [4.904, 0.541, 13.257], [6.114, 12.684, 3.301], [3.646, 6.89, 10.708], [4.628, 7.279, 13.965], [12.028, 8.772, 0.666], [5.435, 9.906, 11.788]], "S": [[12.356, 7.541, 4.684], [2.302, 8.589, 10.168], [12.996, 4.543, 6.678], [6.101, 11.394, 5.123], [13.602, 3.1, 10.455], [5.044, 2.538, 6.634], [11.62, 14.421, 2.612], [7.505, 10.57, 12.342], [1.157, 7.449, 6.531], [2.189, 2.839, 12.248], [4.349, 6.461, 1.415], [9.213, 10.898, 3.397], [10.461, 7.592, 1.78], [11.199, 4.4, 3.46], [4.735, 11.811, 10.844], [2.564, 12.687, 4.57], [12.586, 8.296, 8.242], [4.397, 13.755, 7.388], [2.962, 14.112, 13.608], [2.479, 2.228, 4.047], [6.584, 13.71, 13.615], [8.851, 1.685, 12.532], [13.919, 8.579, 1.878], [7.729, 5.224, 2.626], [3.378, 5.933, 12.717], [0.283, 4.999, 3.652]], "Se": [[2.904, 9.069, 3.569], [5.78, 7.953, 10.47], [7.996, 13.607, 10.031], [13.544, 5.359, 0.792], [14.014, 0.283, 13.189], [8.294, 12.541, 2.294], [3.332, 10.301, 7.358], [5.342, 0.3, 3.703], [6.168, 3.792, 14.056], [14.445, 14.221, 4.964], [10.558, 4.746, 10.89], [4.748, 11.862, 1.559], [12.388, 7.658, 13.163], [5.191, 1.551, 11.137], [14.377, 10.484, 5.474], [0.398, 8.114, 11.214], [4.866, 2.129, 0.438], [7.866, 2.818, 8.987], [7.028, 7.174, 13.856], [1.005, 11.833, 1.35], [6.43, 7.462, 4.862], [12.693, 1.374, 7.866], [8.291, 1.589, 1.946], [3.965, 9.521, 13.612], [1.863, 14.567, 10.052], [11.956, 11.147, 0.869], [11.074, 10.677, 6.652], [6.701, 8.764, 2.943], [10.012, 4.43, 14.403]], "Te": [[8.899, 7.654, 8.533], [11.562, 11.353, 11.522], [4.812, 6.736, 7.372], [0.038, 3.991, 12.309], [8.645, 10.097, 7.451], [1.559, 4.008, 5.456], [12.179, 0.76, 5.332], [8.914, 2.12, 4.996], [6.123, 3.722, 4.799], [0.904, 12.248, 10.497], [10.996, 2.206, 11.492], [4.057, 5.903, 4.833], [10.831, 1.483, 1.183], [10.705, 12.33, 4.787], [10.677, 3.956, 7.351], [13.712, 6.654, 9.566], [11.723, 14.031, 9.231], [13.626, 12.166, 8.519], [10.383, 12.28, 13.828], [8.972, 5.885, 6.386], [13.811, 2.562, 0.027], [0.851, 9.539, 0.311], [10.6, 8.79, 11.731], [0.69, 1.024, 3.028], [8.039, 4.739, 10.673], [3.854, 4.831, 9.163], [8.149, 0.077, 6.631]]}}, "run_times": ["melt and quench on a learned NEP in LAMMPS, and an anneal on PET-MAD-S 1.6, 6 runs (100 atoms): 1,084 to 1,123 s each on 4 vCPUs (AMD EPYC).", "r²SCAN+rVV10 relaxation in VASP, 6 runs (100 atoms): 555 to 2,523 s each on 16 vCPUs (AMD EPYC).", "r²SCAN response to a field in VASP, 3 runs (100 atoms): 1,223 to 3,492 s each on 16 vCPUs (AMD EPYC).", "r²SCAN+rVV10 force constants in VASP, 3 runs (100 atoms): 699 to 1,072 s each on 16 vCPUs (Intel Xeon).", "r²SCAN+rVV10 elastic constants in VASP, 6 runs (100 atoms): 680 to 2,375 s each on 16 vCPUs (AMD EPYC, Intel Xeon).", "HSE06 levels in VASP, 4 runs (100 atoms): 176 to 189 s each on 16 vCPUs (AMD EPYC).", "r²SCAN optical spectrum in VASP, 4 runs (100 atoms): 488 to 1,366 s each on 16 vCPUs (AMD EPYC, Intel Xeon).", "r²SCAN response to a field in VASP, with no result: 111 s on 16 vCPUs (AMD EPYC)."]}